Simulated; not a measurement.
{"formula": "In2GaAs3", "space_group": "I-4m2", "property": "quasiparticle band gap", "method": {"name": "G₀W₀ from HSE06, without phonons or spin–orbit coupling, but for the values that name the coupling", "program": "dft", "known_error": "In our tests on six crystals whose gaps in r²SCAN are too narrow to start from, G₀W₀ from HSE06 without spin–orbit coupling was 0.1 to 0.5 eV wider than the measured gap."}, "notes": ["For the gap with spin–orbit coupling, each band edge is moved as the coupling moves it in r²SCAN.", "The DFT code gives the quasiparticle levels, and our own scripts extrapolate them in plane waves and k-points and interpolate them onto a denser mesh of k-points."], "values": {"band_gap_eV": 0.7, "gap_type": "direct", "valence_top_at": "Γ", "conduction_bottom_at": "Γ", "least_direct_gap_eV": 0.7, "numerical_error_eV": 0.06, "quasiparticle_weight_at_valence_top": 0.76, "quasiparticle_weight_at_conduction_bottom": 0.78, "gap_between_the_same_states_in_HSE06_eV": 0.59, "gap_between_the_same_states_with_bare_exchange_eV": 5.0, "band_gap_with_spin_orbit_eV": 0.6, "least_direct_gap_with_spin_orbit_eV": 0.6}, "structure": {"cell": {"a": 4.19, "c": 17.892}, "sites": [["In", "4e", 0, 0, 0.3373], ["Ga", "2a", 0, 0, 0], ["As", "2c", 0, 0.5, 0.25], ["As", "4f", 0, 0.5, 0.5748]], "relaxed_in": "r²SCAN+rVV10", "starting_structure": "a calculated one from the Materials Project"}, "ground_state": {"method": "r²SCAN+rVV10", "program": "dft", "energy_above_hull_meV_per_atom": 21, "band_gap_eV": 0.25, "magnetic_order": "none"}, "notes_on_the_results": {"notes": ["On 147 k-points, with the screening and the empty bands cut off at 100 eV, G₀W₀'s gap is an unconverged 0.80 eV. Extrapolating the mesh, from 72 and 147 points, changes that by +0.02 eV. Extrapolating the basis, by runs with harder PAW files and cutoffs of up to 260 eV on a coarser mesh, and by a remainder that is fitted to higher cutoffs in small cells, changes it by −0.12 eV. The numerical error is about ±0.06 eV, mostly from the basis.", "With the coupling, r²SCAN's least direct gap is 0.17 eV. Its bands are taken not to be inverted, since the states on the gap's two sides don't exchange their weights on the elements."]}, "run_times": {"this_property": ["G₀W₀@HSE06 quasiparticle energies with their ground state, 2 runs (6 atoms, 399 bands, 100 eV screening cutoff): 23 s (9 k-points) and 84 s (36 k-points) on 4 vCPUs (AMD EPYC).", "G₀W₀@HSE06 quasiparticle energies with their ground state, 5 runs (6 atoms): from 26 s (9 k-points, 438 bands, 105 eV screening cutoff) to 77 s (9 k-points, 1,549 bands, 260 eV screening cutoff) on 16 vCPUs (AMD EPYC), summing to 4.0 min.", "r²SCAN+rVV10 single point with band energies, 2 runs (6 atoms, 144 k-points): 7 s (bands at 10 k-points) and 11 s (bands at 19 k-points) on 4 vCPUs (AMD EPYC).", "r²SCAN single point, 2 runs (6 atoms): 3 s (64 k-points) and 5 s (243 k-points) on 4 vCPUs (AMD EPYC).", "r²SCAN single point with band energies, 3 runs (6 atoms, 144 k-points): from 7 s (bands at 3 k-points) to 18 s (bands at 87 k-points) on 4 vCPUs (AMD EPYC), summing to 34 s.", "r²SCAN+SOC single point with band energies (6 atoms, 100 k-points, with a search for the band edges over many further k-points): 9 s on 16 vCPUs (AMD EPYC).", "r²SCAN+SOC single point with band energies (6 atoms, 100 k-points, bands at 6 k-points): 17 s on 4 vCPUs (AMD EPYC).", "r²SCAN single point with band energies (6 atoms, 100 k-points, bands at 6 k-points): 6 s on 4 vCPUs (AMD EPYC).", "Together these used 78 vCPU-minutes."]}}